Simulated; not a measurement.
{"material": "amorphous SiO₂/largely crystalline HfO₂ with an oxide layer of 50% Ag and 50% Dy", "family": "dipole layers between amorphous silica and largely crystalline hafnia", "design": {"dopant": "Ag", "codopant": "Dy", "share": 50}, "added_cations_1e14_per_cm2": {"Ag": 3.63, "Dy": 3.63}, "method": "Learned potentials made this structure. NEP89 quenched the two films, and PET-MAD relaxed them, and then, with every mass set to 25 u, melted the middle of the stack at 5000 K, held it at 3200 K for 4.5 ps, cooled it to 1400 K in 9 ps and then to 100 K, and relaxed it. r²SCAN in our DFT code at 500 eV (PAW, Γ point, dipole correction) then relaxed it for up to 12 steps, towards 0.12 eV/Å. Atoms tagged 0 stayed where the potentials put them, and those tagged 2 moved as one body. The undoped stacks' and crystalline oxides' values were calculated beforehand in our DFT code, with the same PAW files. A threshold shift is the vacuum step of a blank, which is the same stack with a layer of HfO₂, less this stack's. The learned potential is poor for open 4f shells, so it melted Y in place of Dy, and only the DFT relaxation tells the two apart. There Dy is trivalent, with its 4f electrons held in the core, so their levels are left out of the gap.", "check_against_measurements": "This method missed its check: for six elements, differences between mean shifts were 0.32 V off, where 0.25 was allowed and predicting no change gives 0.44. That supports a large change's direction, and not its size. The other quantities are unchecked. No measured shift was compared for Ag. Measured with Dy alone, in other stacks: about −0.25 V from a 1 nm cap, of which an unknown share reached the interface (Van Elshocht et al., Journal of Vacuum Science and Technology B 27, 209, 2009).", "limits": "There is no silicon channel, gate metal or fixed charge, and the layer was put at the interface by hand. The potentials have no explicit long-range electrostatics. PET-MAD's energies favour large dipoles more than r²SCAN's do, so it probably exaggerates differences between layers. The slab's free faces can set its gap. The melt's height is fixed by an assumed volume for each oxide, which the added thickness mostly repeats.", "note": "This is one small glass. Its step scatters from glass to glass by 0.6 to 1.2 V, depending on the layer, so only the mean of many is a prediction. A state's shares are as our DFT code divides it among the atoms, and another division would give other shares.", "caution": "Some of these results are doubtful; see the notes after them.", "zero_of_the_shifts": "The blank only adds HfO₂ to HfO₂, which should shift nothing, yet its vacuum step lies 0.26 ± 0.05 V from that of the stack with no layer, for an unknown cause. So the zero of these shifts is unsure by about that much, and those from the blank were mostly more negative than the measured ones.", "threshold_shift_of_all_cells_V": {"mean": -0.834, "standard_error": 0.084, "cells": 120, "mean_from_the_stack_with_no_layer": -0.566}, "r2SCAN": {"vacuum_step_hafnia_less_silica_eV": 0.374, "slab_gap_eV": 2.271, "highest_filled_state_shares": {"O": 0.55, "Si": 0.01, "Hf": 0.02, "Ag": 0.41, "Dy": 0.0}, "lowest_empty_state_shares": {"O": 0.49, "Si": 0.08, "Hf": 0.0, "Ag": 0.43, "Dy": 0.0}, "threshold_shift_V": -2.151, "largest_force_left_eV_per_angstrom": 0.545, "dopants": {"Ag": {"effective_coordination_number": 3.73, "oxygen_bond_angstrom": 2.386, "share_of_its_oxygens_on_Si": 0.82, "share_of_its_oxygens_on_Hf": 0.35}, "Dy": {"effective_coordination_number": 4.76, "oxygen_bond_angstrom": 2.229, "share_of_its_oxygens_on_Si": 0.47, "share_of_its_oxygens_on_Hf": 0.63}}, "Si_O_Si_bridges": 39, "oxygens_on_one_Si": 18, "O_O_bonds": 0}, "structure_from_the_learned_potentials": {"cell_angstrom": [10.5, 10.5, 29.0], "elements": "O O Si O Si Si Si O O O O Si O O O O O O O Si O Si O Si O Si Si O O Si O Si O O O O O Si O O Si O Si Si O O Si O O O O Si Si O O O Si O Si O O O O O O O O Si O Si Si O O O O O Hf O O Hf Hf Hf O O Hf O O O O O Hf O O Hf Hf Hf Hf O O O O O Hf O Hf O O O Hf O O O O O O O Hf Hf Hf Hf Hf O Hf Hf O O O O O O Hf O O Hf O O O Hf O O Hf O O O O O Ag Dy O O Dy O O O O Dy Ag Dy Ag Ag", "tags": "1010111001001001011010101001001001000011101110100000010011100111011000101121211111112112222112121211112112212112222211111121211111112111122111111111111111111111", "positions_angstrom": [[3.424, 1.2, 9.82], [4.858, 1.587, 7.476], [4.969, 6.781, 9.349], [4.294, 5.002, 6.554], [2.094, 7.578, 12.776], [3.185, 1.142, 11.482], [0.289, 2.169, 14.598], [9.667, 4.363, 5.958], [8.791, 8.791, 8.102], [2.867, 2.629, 12.047], [9.619, 6.216, 7.622], [8.195, 3.984, 6.579], [4.25, 5.927, 10.558], [8.882, 0.385, 5.007], [7.023, 5.058, 6.223], [9.338, 3.239, 10.646], [2.601, 3.229, 5.742], [1.843, 0.124, 11.705], [7.027, 2.31, 10.204], [2.325, 1.642, 5.843], [1.518, 3.254, 14.747], [7.65, 1.052, 5.853], [3.99, 6.242, 15.447], [9.894, 7.629, 8.358], [6.215, 1.936, 13.808], [5.708, 5.776, 6.811], [1.197, 8.036, 6.082], [0.922, 7.875, 11.683], [0.794, 8.129, 7.68], [0.125, 5.529, 6.528], [5.601, 7.855, 10.456], [8.999, 10.402, 8.108], [2.305, 1.253, 7.446], [4.361, 3.533, 15.582], [0.942, 1.291, 5.101], [7.701, 0.554, 7.405], [5.988, 5.991, 8.398], [3.509, 1.893, 8.353], [7.276, 10.239, 12.622], [8.813, 8.506, 11.332], [4.677, 7.113, 11.646], [0.524, 9.231, 5.23], [5.186, 7.006, 14.638], [1.085, 10.173, 13.123], [9.939, 3.831, 17.406], [8.339, 3.732, 8.176], [8.757, 4.247, 16.356], [3.242, 3.494, 8.363], [4.696, 9.592, 6.919], [5.389, 7.23, 6.149], [7.774, 2.646, 5.8], [4.857, 0.524, 6.218], [4.173, 8.086, 6.827], [9.532, 6.124, 12.302], [3.883, 7.493, 8.32], [3.593, 0.827, 5.234], [8.451, 2.586, 9.48], [3.158, 4.733, 19.362], [9.921, 7.315, 11.351], [1.544, 5.079, 7.188], [6.196, 0.616, 5.32], [1.776, 8.828, 13.811], [3.427, 8.083, 11.931], [10.146, 7.055, 9.797], [0.556, 6.672, 5.462], [9.121, 0.976, 9.332], [9.981, 10.049, 13.0], [10.387, 0.167, 5.587], [2.803, 8.039, 5.966], [2.924, 4.26, 6.958], [8.546, 9.273, 12.75], [10.269, 0.291, 7.198], [5.122, 2.931, 20.674], [8.406, 1.146, 21.263], [6.116, 4.663, 22.169], [0.585, 1.474, 18.972], [1.841, 6.409, 23.146], [7.246, 9.599, 19.557], [3.093, 1.204, 19.514], [1.664, 6.288, 19.362], [8.171, 6.017, 13.79], [3.65, 4.766, 17.129], [8.112, 5.357, 17.34], [8.538, 8.119, 21.194], [9.526, 1.16, 22.924], [0.574, 4.464, 19.727], [9.637, 2.417, 13.56], [6.114, 1.162, 22.176], [8.312, 2.91, 23.27], [3.17, 8.161, 23.107], [7.004, 6.415, 21.551], [8.245, 3.008, 19.28], [6.657, 0.042, 15.58], [1.841, 9.906, 23.15], [4.069, 8.173, 21.267], [7.004, 2.912, 21.551], [1.926, 2.944, 19.396], [8.31, 6.405, 23.266], [7.514, 6.488, 19.477], [8.364, 8.144, 13.886], [10.204, 6.711, 19.012], [2.547, 6.428, 21.259], [9.528, 4.661, 22.911], [5.328, 8.342, 17.53], [5.524, 10.47, 13.862], [3.166, 1.159, 23.097], [0.089, 2.903, 22.208], [8.46, 0.274, 17.575], [7.004, 9.913, 21.554], [8.48, 4.74, 21.171], [5.033, 6.44, 20.72], [8.31, 9.907, 23.277], [0.088, 6.408, 22.21], [0.088, 9.906, 22.219], [6.114, 8.162, 22.178], [0.801, 4.656, 23.984], [4.153, 4.675, 21.272], [4.149, 1.177, 21.294], [6.572, 10.066, 17.621], [9.092, 4.884, 19.188], [5.906, 2.131, 15.819], [9.252, 4.977, 15.03], [9.526, 8.161, 22.92], [8.912, 8.362, 19.172], [3.168, 4.662, 23.096], [2.285, 6.28, 17.426], [5.554, 1.256, 17.601], [2.536, 9.863, 21.269], [7.197, 4.63, 12.943], [7.752, 2.983, 16.203], [6.621, 6.706, 17.551], [4.983, 9.909, 20.758], [0.801, 1.161, 23.993], [9.402, 1.887, 18.002], [2.282, 9.996, 17.271], [5.313, 6.579, 13.02], [0.04, 9.381, 19.261], [1.84, 2.908, 23.144], [0.8, 8.155, 23.991], [4.2, 0.861, 15.075], [1.844, 10.061, 19.269], [7.996, 8.223, 17.374], [5.349, 5.224, 17.848], [2.669, 2.971, 21.314], [6.599, 6.551, 15.312], [4.808, 8.574, 14.633], [0.814, 3.061, 11.328], [7.793, 2.691, 12.402], [10.484, 1.615, 16.103], [4.438, 0.364, 12.106], [3.307, 8.162, 16.818], [2.793, 8.161, 19.278], [2.554, 3.096, 17.515], [1.332, 0.876, 14.158], [2.293, 6.083, 13.232], [2.486, 1.39, 16.198], [6.225, 0.214, 10.37], [3.147, 4.119, 13.728], [2.138, 9.026, 9.787], [9.018, 9.634, 15.642]]}, "structure_after_r2SCAN": {"cell_angstrom": [10.5, 10.5, 29.0], "elements": "O O Si O Si Si Si O O O O Si O O O O O O O Si O Si O Si O Si Si O O Si O Si O O O O O Si O O Si O Si Si O O Si O O O O Si Si O O O Si O Si O O O O O O O O Si O Si Si O O O O O Hf O O Hf Hf Hf O O Hf O O O O O Hf O O Hf Hf Hf Hf O O O O O Hf O Hf O O O Hf O O O O O O O Hf Hf Hf Hf Hf O Hf Hf O O O O O O Hf O O Hf O O O Hf O O Hf O O O O O Ag Dy O O Dy O O O O Dy Ag Dy Ag Ag", "tags": "1010111001001001011010101001001001000011101110100000010011100111011000101121211111112112222112121211112112212112222211111121211111112111122111111111111111111111", "positions_angstrom": [[3.372, 1.242, 9.821], [4.858, 1.587, 7.476], [5.038, 6.873, 9.351], [4.294, 5.002, 6.554], [2.356, 8.073, 12.623], [3.367, 1.535, 11.51], [0.569, 2.713, 14.742], [9.667, 4.363, 5.958], [8.791, 8.791, 8.102], [3.14, 3.109, 11.815], [9.619, 6.216, 7.622], [8.195, 3.984, 6.579], [4.373, 6.216, 10.703], [8.882, 0.385, 5.007], [7.023, 5.058, 6.223], [9.64, 3.376, 10.463], [2.601, 3.229, 5.742], [2.05, 0.678, 12.025], [7.215, 2.619, 10.306], [2.325, 1.642, 5.843], [1.884, 3.698, 14.627], [7.65, 1.052, 5.853], [4.177, 7.381, 15.421], [9.894, 7.629, 8.358], [6.5, 2.916, 13.626], [5.708, 5.776, 6.811], [1.197, 8.036, 6.082], [1.324, 8.392, 11.354], [0.794, 8.129, 7.68], [0.125, 5.529, 6.528], [5.778, 8.057, 10.27], [8.999, 10.402, 8.108], [2.305, 1.253, 7.446], [4.58, 4.534, 15.444], [0.942, 1.291, 5.101], [7.701, 0.554, 7.405], [5.988, 5.991, 8.398], [3.509, 1.893, 8.353], [7.753, 11.271, 12.49], [9.301, 9.37, 11.15], [4.893, 7.536, 11.612], [0.524, 9.231, 5.23], [5.429, 7.919, 14.54], [1.303, 10.653, 13.397], [10.046, 4.813, 17.441], [8.339, 3.732, 8.176], [8.941, 5.264, 16.313], [3.242, 3.494, 8.363], [4.696, 9.592, 6.919], [5.389, 7.23, 6.149], [7.774, 2.646, 5.8], [4.857, 0.524, 6.218], [4.173, 8.086, 6.827], [9.913, 7.136, 12.54], [3.883, 7.493, 8.32], [3.593, 0.827, 5.234], [8.583, 2.678, 9.477], [3.388, 5.941, 19.22], [10.218, 8.023, 11.29], [1.544, 5.079, 7.188], [6.196, 0.616, 5.32], [1.984, 9.192, 13.781], [3.728, 8.624, 11.848], [10.06, 7.241, 9.877], [0.556, 6.672, 5.462], [9.116, 1.042, 9.288], [10.206, 10.404, 13.292], [10.387, 0.167, 5.587], [2.803, 8.039, 5.966], [2.924, 4.26, 6.958], [8.754, 10.012, 12.586], [10.269, 0.291, 7.198], [5.352, 4.178, 20.521], [8.686, 2.306, 21.046], [6.347, 5.917, 22.017], [0.774, 2.685, 19.146], [2.072, 7.663, 22.994], [7.327, 10.664, 19.422], [3.322, 2.424, 19.312], [1.872, 7.48, 19.268], [8.278, 6.794, 13.645], [3.853, 5.916, 16.985], [8.427, 6.53, 17.204], [8.786, 9.374, 21.031], [9.758, 2.414, 22.772], [0.788, 5.686, 19.615], [10.011, 2.885, 13.568], [6.346, 2.416, 22.024], [8.544, 4.164, 23.119], [3.402, 9.415, 22.956], [7.235, 7.669, 21.399], [8.32, 4.275, 19.359], [6.897, 1.086, 15.48], [2.073, 11.16, 22.998], [4.309, 9.42, 21.132], [7.236, 4.166, 21.4], [2.15, 4.161, 19.261], [8.542, 7.659, 23.114], [7.734, 7.692, 19.313], [7.97, 8.856, 13.378], [10.409, 7.952, 18.923], [2.807, 7.652, 21.124], [9.759, 5.915, 22.759], [5.48, 9.374, 17.385], [5.885, 11.346, 13.72], [3.398, 2.412, 22.945], [0.321, 4.157, 22.056], [8.36, 1.586, 17.651], [7.236, 11.166, 21.402], [8.725, 6.057, 21.045], [5.274, 7.692, 20.56], [8.541, 11.16, 23.125], [0.32, 7.662, 22.058], [0.32, 11.16, 22.067], [6.345, 9.416, 22.026], [1.033, 5.91, 23.832], [4.387, 5.926, 21.131], [4.368, 2.439, 21.137], [6.616, 11.129, 17.515], [9.332, 6.123, 19.087], [6.158, 3.166, 15.576], [9.442, 5.814, 14.917], [9.758, 9.415, 22.768], [9.083, 9.572, 18.991], [3.4, 5.916, 22.944], [2.434, 7.387, 17.323], [5.318, 2.188, 17.186], [2.757, 11.096, 21.114], [7.67, 5.363, 12.582], [7.806, 4.117, 16.198], [6.843, 7.785, 17.409], [5.19, 11.17, 20.618], [1.032, 2.415, 23.841], [9.519, 2.974, 18.258], [2.521, 11.124, 17.22], [5.555, 7.174, 13.026], [0.142, 10.706, 18.952], [2.071, 4.162, 22.992], [1.031, 9.409, 23.839], [4.433, 1.886, 14.619], [1.999, 11.29, 19.167], [8.127, 9.447, 17.187], [5.578, 6.307, 17.705], [2.914, 4.204, 21.166], [6.799, 7.4, 15.253], [5.202, 9.497, 14.359], [1.088, 3.387, 11.152], [8.224, 3.304, 12.331], [10.563, 2.556, 16.268], [4.759, 0.909, 11.974], [3.432, 9.235, 16.77], [2.94, 9.348, 19.141], [2.677, 4.308, 17.346], [1.475, 1.234, 14.575], [2.607, 6.56, 13.025], [3.148, 2.442, 16.276], [6.419, 0.516, 10.321], [3.429, 4.57, 13.499], [2.438, 9.477, 9.654], [9.287, 11.026, 15.647]]}, "notes_on_the_results": {"known_limit": "Where our DFT code holds a lanthanide's 4f shell in the core, it uses pslibrary's PAW files with an added f projector. That projector was set by agreement with VASP, so a repeat in VASP isn't wholly independent. "}, "run_times": ["melt and quench of 2 cells with the learned potential PET-MAD, 64 runs (160 atoms): 2,062 to 4,887 s each on 4 vCPUs (AMD EPYC, Intel Xeon).", "r²SCAN relaxation in our DFT code, 120 runs (160 atoms): 135 to 909 s each on 16 vCPUs (AMD EPYC, Intel Xeon).", "HSE06 single point in our DFT code, 3 runs (160 atoms): 547 to 818 s each on 16 vCPUs (AMD EPYC)."]}